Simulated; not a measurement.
{"formula": "Hf4CoP", "space_group": "P4/mcc", "property": "Bader charges", "method": {"name": "r²SCAN, with Bader's analysis of the density", "program": "our DFT code", "known_error": "In our tests on over 100 crystals, our DFT code's and VASP's mean charges of an element differed by 0.01 e in the median, and by about 0.3 e at most, in perchlorates, where our DFT code's match a calculation with all the electrons."}, "notes": ["A Bader charge is not an oxidation state: in a salt it's usually smaller, and in an alloy it also counts how the atoms share the space.", "Our own script averages the atoms' charges, and gives any maximum of the density on a bond between two like atoms of a non-metal or metalloid to those atoms.", "Electrons between the atoms, as in an electride, count as an atom's unless the density has a maximum there.", "The values leave out spin–orbit coupling.", "The remaining notes are on the crystal's structure and ground state.", "r²SCAN puts the magnetic metals Cr, Fe and Co too low in energy beside many of their compounds, so one that has been made can seem unstable, most of all where that element is among its competing phases."], "values": {"mean_charges_e": {"Hf": 0.87, "Co": -1.83, "P": -1.63}, "mean_basin_volumes_Å3": {"Hf": 17.2, "Co": 18.1, "P": 19.8}}, "structure": {"cell": {"a": 6.318, "c": 5.356}, "sites": [["Hf", "8m", 0.1577, 0.3296, 0], ["Co", "2a", 0, 0, 0.25], ["P", "2c", 0.5, 0.5, 0.25]], "relaxed_in": "r²SCAN", "starting_structure": "a calculated one from the Materials Project"}, "ground_state": {"method": "r²SCAN", "program": "our DFT code", "energy_above_hull_meV_per_atom": 101, "magnetic_order": "none"}, "run_times": {"this_property": ["Our DFT code, r²SCAN single point with Bader charges (12 atoms, 384 k-points): 58 s on 4 vCPUs (AMD EPYC)."]}}